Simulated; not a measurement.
{"material": "amorphous SiO₂/largely crystalline HfO₂ with an oxide layer of 50% B and 50% P", "family": "dipole layers between amorphous silica and largely crystalline hafnia", "design": {"dopant": "P", "codopant": "B", "share": 50}, "added_cations_1e14_per_cm2": {"B": 3.63, "P": 3.63}, "method": "Learned potentials made this structure. NEP89 quenched the two films, and PET-MAD relaxed them, and then, with every mass set to 25 u, melted the middle of the stack at 5000 K, held it at 3200 K for 4.5 ps, cooled it to 1400 K in 9 ps and then to 100 K, and relaxed it. r²SCAN at 500 eV (PAW, Γ point, dipole correction) then relaxed it for up to 12 steps, towards 0.12 eV/Å. Atoms tagged 0 stayed where the potentials put them, and those tagged 2 moved as one body. The undoped stacks' and crystalline oxides' values were calculated beforehand in the DFT code, with the same PAW files. A threshold shift is the vacuum step of a blank, which is the same stack with a layer of HfO₂, less this stack's. In trials with P alone, no chain of bonds joined the silica to the hafnia in 3 of 16 cells. The shift of such a cell is that of two separate faces with the oxide between them, and not of a bonded gate stack.", "check_against_measurements": "This method missed its check: for six elements, differences between mean shifts were 0.32 V off, where 0.25 was allowed and predicting no change gives 0.44. That supports a large change's direction, and not its size. The other quantities are unchecked. No measured shift was compared for B. No measured shift was compared for P.", "limits": "There is no silicon channel, gate metal or fixed charge, and the layer was put at the interface by hand. The potentials have no explicit long-range electrostatics. PET-MAD's energies favour large dipoles more than r²SCAN's do, so it probably exaggerates differences between layers. The slab's free faces can set its gap. The melt's height is fixed by an assumed volume for each oxide, which the added thickness mostly repeats.", "note": "This is one small glass. Its step scatters from glass to glass by 0.6 to 1.2 V, depending on the layer, so only the mean of many is a prediction. A state's shares are as the DFT code divides it among the atoms, and another division would give other shares.", "zero_of_the_shifts": "The blank only adds HfO₂ to HfO₂, which should shift nothing, yet its vacuum step lies 0.26 ± 0.05 V from that of the stack with no layer, for an unknown cause. So the zero of these shifts is unsure by about that much, and those from the blank were mostly more negative than the measured ones.", "threshold_shift_of_all_cells_V": {"mean": -0.343, "standard_error": 0.113, "cells": 126, "mean_from_the_stack_with_no_layer": -0.078}, "r2SCAN": {"vacuum_step_hafnia_less_silica_eV": -0.668, "slab_gap_eV": 4.207, "highest_filled_state_shares": {"Si": 0.0, "O": 0.95, "Hf": 0.02, "P": 0.03, "B": 0.0}, "lowest_empty_state_shares": {"Si": 0.0, "O": 0.46, "Hf": 0.54, "P": 0.0, "B": 0.0}, "threshold_shift_V": -0.872, "largest_force_left_eV_per_angstrom": 0.108, "dopants": {"B": {"effective_coordination_number": 2.96, "oxygen_bond_angstrom": 1.366, "share_of_its_oxygens_on_Si": 0.27, "share_of_its_oxygens_on_Hf": 0.55}, "P": {"effective_coordination_number": 3.88, "oxygen_bond_angstrom": 1.537, "share_of_its_oxygens_on_Si": 0.13, "share_of_its_oxygens_on_Hf": 0.67}}, "Si_O_Si_bridges": 44, "oxygens_on_one_Si": 8, "O_O_bonds": 0}, "structure_from_the_learned_potentials": {"cell_angstrom": [10.5, 10.5, 30.0], "elements": "Si O Si O O O O Si Si Si O Si Si O O O O O Si O O O Si Si O O Si O O Si Si O Si O O O O O Si O O Si O O O O O Si Si O O O O Si Si O O O O O O Si Si O O O O Si O Si O O O Hf Hf O Hf Hf O Hf Hf O O O O O O O O O Hf Hf Hf O O O O O O O Hf Hf Hf Hf O O O O Hf O O O Hf O O Hf O O O O O Hf O O O O O Hf O O O O Hf O Hf Hf Hf Hf O O O O O Hf O P O O O O B O B B P O O P O O B O O O P O O O", "tags": "111110010000110110011101010101100001001110000101001011000001110010111011222111211211211111222111121211121212111112122212112122121112111112111221111111111111111111111111", "positions_angstrom": [[6.29, 6.995, 9.703], [9.828, 9.067, 12.54], [2.023, 6.316, 12.079], [3.33, 2.322, 11.589], [7.271, 0.395, 10.071], [4.228, 0.771, 6.207], [3.615, 0.023, 8.562], [9.896, 6.361, 10.28], [8.544, 1.323, 6.323], [1.654, 8.799, 6.827], [7.317, 7.693, 6.304], [6.32, 3.353, 6.359], [7.527, 4.715, 11.166], [7.173, 3.564, 10.085], [10.498, 6.438, 8.748], [6.617, 6.075, 10.998], [9.065, 5.046, 10.728], [3.289, 8.769, 6.658], [4.272, 9.977, 7.177], [6.361, 8.562, 9.943], [1.115, 0.093, 12.426], [8.328, 6.978, 13.255], [1.027, 1.058, 6.038], [5.819, 3.136, 9.341], [3.034, 5.487, 8.224], [5.139, 1.844, 9.948], [7.544, 6.204, 6.947], [8.902, 7.597, 10.694], [8.376, 9.32, 8.187], [4.758, 1.524, 11.467], [6.654, 2.971, 13.595], [3.107, 3.1, 7.333], [0.102, 6.146, 7.168], [7.594, 2.522, 5.774], [7.888, 10.376, 5.907], [7.95, 2.208, 14.197], [9.104, 5.886, 6.64], [1.35, 9.315, 8.369], [2.001, 2.557, 10.668], [9.781, 0.03, 10.191], [0.648, 6.443, 11.274], [2.081, 4.222, 7.868], [1.308, 1.248, 7.644], [0.946, 4.78, 6.861], [2.177, 1.953, 5.26], [10.187, 4.2, 13.609], [8.712, 1.345, 7.967], [6.428, 9.806, 10.941], [7.343, 9.203, 6.907], [6.665, 4.953, 6.366], [4.614, 0.154, 15.638], [1.139, 9.95, 5.78], [5.007, 10.394, 11.478], [3.871, 5.65, 9.576], [8.544, 0.18, 9.091], [5.803, 9.532, 7.299], [6.145, 2.661, 7.838], [0.892, 7.412, 6.519], [7.179, 6.339, 8.526], [7.199, 4.192, 12.648], [1.761, 3.607, 9.421], [10.128, 0.071, 11.796], [2.012, 0.276, 8.755], [4.918, 3.121, 5.522], [3.157, 5.945, 10.995], [10.025, 1.533, 5.678], [1.736, 1.057, 10.118], [8.51, 8.15, 12.188], [4.778, 4.329, 9.64], [3.613, 2.255, 6.033], [4.756, 6.926, 9.249], [7.291, 9.204, 12.182], [2.121, 9.597, 22.891], [9.127, 7.926, 24.021], [0.388, 5.489, 22.413], [0.403, 6.708, 20.501], [9.147, 2.564, 21.769], [9.012, 8.588, 16.512], [9.136, 4.5, 22.918], [2.617, 3.372, 18.144], [5.514, 7.358, 19.965], [7.378, 6.681, 24.149], [2.39, 7.534, 18.165], [8.303, 5.611, 20.457], [5.625, 1.534, 23.595], [10.46, 8.503, 15.208], [0.373, 3.637, 21.324], [7.376, 6.919, 18.707], [10.049, 1.201, 14.672], [3.423, 5.791, 16.637], [3.868, 0.198, 23.428], [7.369, 0.198, 23.44], [5.624, 7.934, 24.015], [4.126, 8.79, 20.296], [3.884, 3.562, 21.369], [0.313, 0.385, 17.508], [7.151, 8.642, 20.448], [3.879, 9.12, 24.731], [9.794, 7.188, 18.035], [9.128, 1.53, 23.611], [3.708, 0.146, 19.7], [0.938, 1.611, 16.05], [1.165, 9.136, 13.834], [3.888, 5.492, 22.411], [3.789, 6.262, 20.493], [2.126, 1.534, 23.593], [7.358, 3.5, 21.474], [2.116, 7.027, 22.214], [10.402, 5.153, 17.691], [3.824, 1.053, 21.576], [7.84, 9.909, 17.87], [9.54, 9.522, 19.899], [2.103, 2.617, 21.816], [5.638, 4.506, 22.908], [8.031, 10.137, 15.626], [0.366, 0.196, 23.438], [5.618, 7.026, 22.209], [3.877, 6.679, 24.152], [9.062, 1.599, 19.872], [0.373, 9.116, 24.74], [3.594, 8.302, 16.081], [7.522, 0.05, 19.813], [7.367, 9.119, 24.74], [1.549, 4.971, 18.709], [2.137, 4.504, 22.91], [0.378, 6.675, 24.158], [7.281, 1.031, 21.635], [7.392, 5.49, 22.411], [2.196, 1.911, 19.576], [3.31, 10.213, 17.699], [0.561, 3.158, 17.255], [5.626, 9.599, 22.879], [5.037, 2.174, 16.367], [1.776, 9.653, 19.995], [0.319, 0.53, 19.484], [9.106, 7.603, 20.029], [5.616, 2.631, 21.898], [2.123, 7.929, 24.02], [5.624, 0.618, 19.524], [8.449, 5.226, 14.793], [0.463, 1.12, 21.615], [9.13, 7.023, 22.213], [9.121, 9.593, 22.894], [2.219, 7.642, 20.184], [4.584, 3.205, 17.984], [7.472, 5.42, 19.122], [0.933, 3.097, 11.816], [1.684, 2.8, 14.264], [2.152, 7.629, 13.001], [1.995, 4.994, 13.075], [9.039, 1.489, 13.817], [2.87, 2.156, 16.505], [8.15, 6.549, 14.564], [7.482, 0.186, 16.728], [3.467, 9.874, 16.227], [4.872, 7.403, 18.028], [2.183, 10.2, 15.358], [1.131, 3.716, 13.248], [8.377, 4.597, 18.208], [9.12, 1.134, 12.471], [9.772, 4.911, 14.753], [7.827, 7.35, 15.585], [6.739, 1.3, 16.883], [5.688, 3.275, 14.854], [3.57, 7.118, 17.264], [5.759, 2.063, 12.584], [6.061, 5.113, 19.589], [0.114, 5.302, 15.719]]}, "structure_after_r2SCAN": {"cell_angstrom": [10.5, 10.5, 30.0], "elements": "Si O Si O O O O Si Si Si O Si Si O O O O O Si O O O Si Si O O Si O O Si Si O Si O O O O O Si O O Si O O O O O Si Si O O O O Si Si O O O O O O Si Si O O O O Si O Si O O O Hf Hf O Hf Hf O Hf Hf O O O O O O O O O Hf Hf Hf O O O O O O O Hf Hf Hf Hf O O O O Hf O O O Hf O O Hf O O O O O Hf O O O O O Hf O O O O Hf O Hf Hf Hf Hf O O O O O Hf O P O O O O B O B B P O O P O O B O O O P O O O", "tags": "111110010000110110011101010101100001001110000101001011000001110010111011222111211211211111222111121211121212111112122212112122121112111112111221111111111111111111111111", "positions_angstrom": [[6.292, 7.031, 9.684], [9.891, 9.1, 12.501], [2.09, 6.379, 12.018], [3.364, 2.342, 11.562], [7.29, 0.399, 10.086], [4.228, 0.771, 6.207], [3.615, 0.023, 8.562], [9.928, 6.408, 10.276], [8.544, 1.323, 6.323], [1.654, 8.799, 6.827], [7.317, 7.693, 6.304], [6.32, 3.353, 6.359], [7.561, 4.774, 11.119], [7.207, 3.607, 10.053], [10.498, 6.438, 8.748], [6.625, 6.115, 10.972], [9.098, 5.095, 10.704], [3.289, 8.769, 6.658], [4.272, 9.977, 7.177], [6.332, 8.592, 9.957], [1.158, 0.155, 12.362], [8.439, 6.967, 13.182], [1.027, 1.058, 6.038], [5.849, 3.151, 9.339], [3.034, 5.487, 8.224], [5.183, 1.858, 9.952], [7.544, 6.204, 6.947], [8.936, 7.652, 10.654], [8.376, 9.32, 8.187], [4.804, 1.566, 11.479], [6.735, 3.066, 13.543], [3.107, 3.1, 7.333], [0.102, 6.146, 7.168], [7.594, 2.522, 5.774], [7.888, 10.376, 5.907], [8.024, 2.303, 14.128], [9.104, 5.886, 6.64], [1.35, 9.315, 8.369], [2.038, 2.567, 10.64], [9.804, 0.041, 10.159], [0.691, 6.504, 11.254], [2.081, 4.222, 7.868], [1.308, 1.248, 7.644], [0.946, 4.78, 6.861], [2.177, 1.953, 5.26], [10.275, 4.216, 13.553], [8.712, 1.345, 7.967], [6.448, 9.822, 10.97], [7.343, 9.203, 6.907], [6.665, 4.953, 6.366], [4.81, 0.304, 15.336], [1.139, 9.95, 5.78], [5.047, 10.437, 11.528], [3.912, 5.672, 9.533], [8.544, 0.18, 9.091], [5.803, 9.532, 7.299], [6.145, 2.661, 7.838], [0.892, 7.412, 6.519], [7.179, 6.339, 8.526], [7.27, 4.278, 12.606], [1.766, 3.608, 9.399], [10.16, 0.102, 11.762], [2.012, 0.276, 8.755], [4.918, 3.121, 5.522], [3.212, 5.984, 10.944], [10.025, 1.533, 5.678], [1.749, 1.074, 10.102], [8.574, 8.184, 12.163], [4.805, 4.345, 9.607], [3.613, 2.255, 6.033], [4.78, 6.948, 9.167], [7.328, 9.202, 12.185], [2.378, 9.715, 22.642], [9.384, 8.044, 23.772], [0.645, 5.607, 22.164], [0.652, 6.802, 20.264], [9.399, 2.686, 21.528], [9.143, 8.645, 16.37], [9.394, 4.618, 22.669], [2.845, 3.497, 17.968], [5.763, 7.494, 19.712], [7.635, 6.799, 23.9], [2.662, 7.69, 17.893], [8.521, 5.758, 20.213], [5.883, 1.652, 23.346], [10.619, 8.564, 15.101], [0.629, 3.76, 21.071], [7.635, 7.083, 18.458], [10.162, 1.387, 14.597], [3.71, 5.951, 16.355], [4.126, 0.316, 23.179], [7.627, 0.316, 23.191], [5.882, 8.052, 23.766], [4.369, 8.906, 20.049], [4.136, 3.684, 21.122], [0.549, 0.47, 17.316], [7.396, 8.776, 20.235], [4.137, 9.238, 24.482], [10.054, 7.319, 17.852], [9.385, 1.648, 23.362], [3.952, 0.264, 19.474], [1.119, 1.743, 15.907], [1.313, 9.2, 13.747], [4.145, 5.61, 22.162], [4.048, 6.384, 20.241], [2.384, 1.652, 23.344], [7.611, 3.626, 21.216], [2.374, 7.145, 21.965], [10.664, 5.307, 17.507], [4.084, 1.178, 21.333], [8.071, 10.034, 17.652], [9.783, 9.646, 19.69], [2.36, 2.738, 21.586], [5.895, 4.624, 22.659], [8.208, 10.195, 15.392], [0.624, 0.314, 23.189], [5.876, 7.144, 21.96], [4.135, 6.797, 23.903], [9.31, 1.715, 19.643], [0.63, 9.234, 24.491], [3.848, 8.452, 15.807], [7.765, 0.175, 19.587], [7.624, 9.237, 24.491], [1.842, 5.15, 18.472], [2.394, 4.622, 22.661], [0.635, 6.793, 23.909], [7.526, 1.164, 21.395], [7.65, 5.608, 22.162], [2.426, 2.017, 19.374], [3.601, 10.355, 17.456], [0.758, 3.297, 17.098], [5.884, 9.717, 22.63], [5.222, 2.261, 16.246], [2.023, 9.75, 19.763], [0.568, 0.638, 19.282], [9.354, 7.739, 19.834], [5.875, 2.746, 21.651], [2.381, 8.047, 23.771], [5.867, 0.734, 19.281], [8.582, 5.262, 14.773], [0.711, 1.248, 21.38], [9.388, 7.141, 21.964], [9.378, 9.711, 22.645], [2.47, 7.737, 19.921], [4.797, 3.277, 17.875], [7.715, 5.579, 18.862], [0.981, 3.151, 11.76], [1.853, 2.872, 14.149], [2.279, 7.704, 12.898], [2.06, 5.064, 13.007], [9.115, 1.586, 13.763], [3.074, 2.276, 16.349], [8.26, 6.57, 14.499], [7.69, 0.281, 16.488], [3.699, 10.016, 15.978], [5.134, 7.571, 17.763], [2.37, 10.318, 15.173], [1.219, 3.778, 13.172], [8.632, 4.753, 17.976], [9.161, 1.166, 12.432], [9.909, 4.988, 14.666], [7.936, 7.409, 15.484], [6.945, 1.389, 16.654], [5.794, 3.449, 14.79], [3.839, 7.272, 16.992], [5.81, 2.152, 12.561], [6.303, 5.262, 19.296], [0.318, 5.467, 15.53]]}, "run_times": ["melt and quench of 2 cells with the learned potential PET-MAD, 64 runs (168 atoms): 2,124 to 6,098 s each on 4 vCPUs (AMD EPYC, Intel Xeon).", "r²SCAN relaxation, 128 runs (168 atoms): 118 to 1,279 s each on 16 vCPUs (AMD EPYC, Intel Xeon).", "HSE06 single point, 4 runs (168 atoms): 417 to 1,063 s each on 16 vCPUs (AMD EPYC, Intel Xeon)."]}